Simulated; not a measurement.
{"formula": "TiS3", "space_group": "P2_1/m", "property": "large polarons", "method": {"name": "r²SCAN+rVV10, by Fröhlich's model and Feynman's solution of it, from the band masses, the Born charges and the vibrations at Γ, with the response to a field in r²SCAN", "program": "dft", "known_error": "In our tests on six simple semiconductors and halides, the electrons' coupling lay within 20% of the value that follows from measurements in five (listed by Devreese, arXiv:cond-mat/0004497) and was half of it in CuCl (whose measured phonon we took from memory), and holes, edges of d or f bands and compounds of Pb, Bi or Po weren't tested."}, "notes": ["Masses are in electron masses, at the polar phonons' energy from each band edge, and α is the Fröhlich coupling. The model leaves out short-range forces, which can trap a carrier whatever its α.", "Here k is in the reciprocal vectors of the cell that is given."], "caution": "Some of these results are doubtful; see the notes after them.", "structure": {"cell": {"a": 4.996, "b": 3.402, "c": 8.818, "beta": 97.44}, "sites": [["Ti", "2e", 0.2155, 0.25, 0.3476], ["S", "2e", 0.0293, 0.25, 0.822], ["S", "2e", 0.6227, 0.25, 0.8254], ["S", "2e", 0.7381, 0.25, 0.4498]], "relaxed_in": "r²SCAN+rVV10", "starting_structure": "a measured one from the Crystallography Open Database"}, "values": {"electron_frohlich_coupling": 0.439, "electron_polaron_binding_meV": 18, "electron_polaron_mass_m_e": 0.97, "hole_frohlich_coupling": 0.456, "hole_polaron_binding_meV": 19, "hole_polaron_mass_m_e": 0.83, "mean_longitudinal_polar_phonon_meV": 41}, "ground_state": {"method": "r²SCAN+rVV10", "program": "dft", "energy_above_hull_meV_per_atom": 0, "magnetic_order": "none"}, "notes_on_the_results": {"notes": ["ε∞ is 9.71 and ε₀ is 13.5, and 1/ε∞ − 1/ε₀, as a mean over directions, is 0.0250. The longitudinal polar modes that screen most lie between 35 and 45 meV.", "Electrons, at the zone-boundary point k = (0, 0, 0.5): the conductivity mass is 0.87, and α uses ⟨√m⟩² = 1.1. Summed over the polar modes, α is 0.44, and with a mean phonon of 40 meV the length √(ħ/2mω) is 9.5 Å. The polaron is bound by 17.9 meV, and its mass is 0.97. With the band's anisotropy, the coupling adds to the polaron's mass, to first order, as α = 0.61 would in a round band. By direction and band, the masses run from about 0.42 to 2.9 or more, so one mass stands for them only roughly.", "Holes, at Γ: the conductivity mass is 0.75, and α uses ⟨√m⟩² = 1.1. Summed over the polar modes, α is 0.46, and with a mean phonon of 41 meV the length √(ħ/2mω) is 9.3 Å. The polaron is bound by 19.0 meV, and its mass is 0.83. With the band's anisotropy, the coupling adds to the polaron's mass, to first order, as α = 0.65 would in a round band. By direction and band, the masses run from about 0.33 to 24 or more, so one mass stands for them only roughly. At the zone-boundary point k = (0, 0, 0.5) the valence bands are within 0.04 eV of this edge, which a parabola with that conductivity mass wouldn't be, so the holes' values are rough.", "Each band within 0.12 eV of an edge is calculated out to 0.4 Å⁻¹ from it, and interpolated smoothly between the calculated directions. The conductivity mass is from the carriers' mean squared speed in those bands, by Boltzmann's weights. Their kT is set to two fifths of the phonons' energy, so that a parabolic band's current would be carried at that energy.", "For the coupling and the range of masses, a band is taken as a parabola in each direction, which understates α and the polaron's mass where it flattens further out. Where it doesn't reach the phonons' energy, the parabola is fitted where it comes nearest to that, and is rough. In the coupling, a split-off band counts by its Boltzmann factor at 300 K, or is left out if it's over 0.04 eV away and flat in some direction. A polaron's mass is the conductivity mass times the factor that Feynman's whole solution gives for the ellipsoid that best fits its band.", "With so narrow a calculated gap, ε∞ and a light band's mass can be far off, and the polarons' values with them.", "The remaining notes are on the crystal's structure and ground state.", "Learned potentials relaxed some other structures of this formula and put them higher, and DFT didn't calculate them, so one may still be lower.", "In r²SCAN+rVV10, a gap as narrow as this crystal's is often half the real one, or less."]}, "run_times": {"this_property": ["r²SCAN+rVV10 finite-difference Γ-point phonons with their ground state (8 atoms, 288 k-points): 3.4 min on 16 vCPUs (AMD EPYC).", "r²SCAN DFPT permittivity and Born charges with their ground state (8 atoms, 288 k-points, 1,152-point k-mesh for the field's response in a reduced basis): 3.0 min on 16 vCPUs (Intel Xeon).", "r²SCAN+rVV10 single point with band energies, 2 runs (8 atoms, 150 k-points, bands at 105 k-points): 3 to 4 s each on 16 vCPUs (AMD EPYC).", "r²SCAN+rVV10 single point with band energies (8 atoms, 150 k-points, bands at 169 k-points): 25 s on 4 vCPUs (Intel Xeon).", "Together these used 1.8 vCPU-hours."]}}